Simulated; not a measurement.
{"formula": "Ca4InGe4", "space_group": "C2/c", "property": "orbital make-up of the electronic states", "method": {"name": "r²SCAN, with Löwdin's projections of the states", "program": "our DFT code", "known_error": "In our tests on 61 crystals, our DFT code and VASP agreed within 0.05 eV on a centre and 1 point on a share nine times in ten, but another choice of orbitals often changes a share by 10 to 60% of itself, and typically moves a centre by 0.1 eV, or by 0.3 for an early metal's d and 0.7 for a metal's p."}, "notes": ["Our DFT code projects the states on free atoms' orbitals, made orthogonal by Löwdin's method, and our own script averages over energy, so counts and shares are approximate.", "A shell's centre is the mean energy of the middle 80% of its filled states, over all its element's atoms, and its marks are the means around their 10% and 90% points. Its count includes its share of the bonds, so a formally empty shell has one too.", "Energies are from the Fermi level, and states are counted down to −17 eV. A shell may have gaps between its marks, so its centre is a mean and needn't be a level. Weight in a distant band can pull a mark far out, and the centre too.", "Densities of states are of both spins, and are converged to about 5%, except beside narrow peaks and in dips. Those at the Fermi level are averaged over about 0.1 eV, so beside a steep edge they take in its tail.", "The rest of the states lies in shells that aren't named, such as most elements' outer s, or in no orbital, as between the atoms. Most metals' empty p shells aren't projected on, so their neighbours' counts and shares take in part of that weight.", "The empty d shell of Ca is projected on for the shares, and not for the counts.", "The d shell of Ca is wide enough to take in part of the neighbours' states, so its weight at the Fermi level can be too high.", "These states are calculated without spin–orbit coupling, which would split In 5p."], "structure": {"cell": {"a": 18.486, "b": 5.81, "c": 8.32, "beta": 99.4}, "sites": [["Ca", "8f", 0.0777, 0.1417, 0.124], ["Ca", "8f", 0.1941, 0.3691, 0.7993], ["In", "4e", 0, 0.6543, 0.25], ["Ge", "8f", 0.0843, 0.3609, 0.4776], ["Ge", "8f", 0.1947, 0.1259, 0.4415]], "relaxed_in": "r²SCAN", "starting_structure": "a calculated one from the Materials Cloud three-dimensional crystals database, as copied in the data set Massive Atomic Diversity"}, "values": {"filled_shells": {"In 5s": {"electrons_per_atom": 1.3, "centre_eV": -5.36, "lower_mark_eV": -9.0, "upper_mark_eV": -1.4}, "In 5p": {"electrons_per_atom": 2.4, "centre_eV": -2.88, "lower_mark_eV": -8.3, "upper_mark_eV": -0.5}, "Ge 4s": {"electrons_per_atom": 1.5, "centre_eV": -8.28, "lower_mark_eV": -10.4, "upper_mark_eV": -4.0}, "Ge 4p": {"electrons_per_atom": 3.5, "centre_eV": -2.26, "lower_mark_eV": -5.9, "upper_mark_eV": -0.7}}, "states_at_the_fermi_level_per_eV_per_atom": 0.24, "mean_states_per_eV_per_atom_in_ranges_from_the_fermi_level": {"−1.5 to 0 eV": 0.52, "−0.3 to 0 eV": 0.31, "0 to 0.3 eV": 0.19, "0 to 1.5 eV": 0.36}, "shares_at_the_fermi_level_percent": {"Ge 4p": 40, "Ca 3d": 35, "In 5p": 13, "Ge 4s": 3, "In 5s": 2, "the rest": 6}, "states_at_the_fermi_level_per_eV_per_atom_of_its_element": {"Ca 3d": 0.19, "In 5s": 0.044, "In 5p": 0.29, "Ge 4s": 0.019, "Ge 4p": 0.21}}, "ground_state": {"method": "r²SCAN", "program": "our DFT code", "energy_above_hull_meV_per_atom": 5, "magnetic_order": "none"}, "notes_on_the_results": {"notes": ["Within 1.5 eV of the Fermi level the density of states, per eV and atom and averaged over about 0.1 eV, is highest (0.70) at −1.00 eV. Within 1.5 eV of the Fermi level it is lowest (0.12) at +0.45 eV."]}, "run_times": {"this_property": ["Our DFT code, r²SCAN single point with density of states, 2 runs (18 atoms, 245 k-points, 1,152-point k-mesh for the density of states): 1.8 to 2.2 min each on 16 vCPUs (AMD EPYC).", "Of these, the runs added for the analysis of the shells (methods run: r²SCAN) used 36 vCPU-minutes.", "Of these, the runs added for the analysis of the Fermi level (methods run: r²SCAN) used 29 vCPU-minutes.", "A calculation may also rest on runs that weren't added for it."]}}